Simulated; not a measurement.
{"formula": "Pb2TeS", "space_group": "R-3m", "property": "refractive index and optical absorption", "method": {"name": "r²SCAN with spin–orbit coupling, by independent particles, with the shift that would give HSE06's gap without the coupling, and without excitons, local fields or phonons", "program": "dft", "known_error": "In our tests it missed 15 measured gaps of compounds of Tl, Pb or Bi by 0.4 eV on average, mostly too low, and eight refractive indices were 4% too high."}, "notes": ["Each transition is smeared by 0.1 eV, which limits how well an onset is placed.", "The remaining notes are on the crystal's structure and ground state.", "The ground state's two gaps alone don't show whether spin–orbit coupling has inverted the bands.", "Without spin–orbit coupling, the gap in r²SCAN+rVV10 of a compound of Pb, Bi or Po can be far wider than the real one, as it is in PbTe and Bi₂Te₃.", "With spin–orbit coupling a gap in r²SCAN+rVV10 is usually too narrow, unless the bands are inverted, so it needn't be nearer the real one than the gap without."], "structure": {"cell": {"a": 4.396, "c": 21.479}, "sites": [["Pb", "6c", 0, 0, 0.2414], ["Te", "3a", 0, 0, 0], ["S", "3b", 0, 0, 0.5]], "relaxed_in": "r²SCAN+rVV10", "starting_structure": "a calculated one from the Materials Project"}, "values": {"refractive_index_at_long_wavelengths": 5.12, "electronic_permittivity": 26.2, "refractive_index_at_589_nm": 5.33, "refractive_index_at_589_nm_by_polarisation": {"across c": 5.25, "along c": 5.51}, "birefringence_at_long_wavelengths": 0.164, "birefringence_at_589_nm": 0.26, "abbe_number": null, "onset_of_direct_absorption_at_1_per_μm_eV": 0.31, "onset_above_band_gap_eV": 0.03, "onset_of_direct_absorption_at_10_per_μm_eV": 1.2, "direct_absorption_at_589_nm_per_μm": 61, "efficiency_of_an_ideal_solar_cell_0.5_μm_thick_by_direct_absorption_percent": 3.8}, "ground_state": {"method": "r²SCAN+rVV10", "program": "dft", "energy_above_hull_meV_per_atom": 23, "magnetic_order": "none"}, "notes_on_the_results": {"notes": ["Every transition is moved up by 0.14 eV, which without the coupling would make the least direct gap 0.99 eV, as in HSE06. The coupling narrows r²SCAN's least direct gap by 0.68 eV, to 0.17 eV, which the shift makes 0.31 eV. It narrows r²SCAN's band gap by 0.68 eV, and the same change turns the 0.96 eV in HSE06 into 0.27 eV.", "The polarisations' onsets lie close together: their spread, from where one reaches 1 per μm to where all do, is 0.01 eV.", "Up to 7 eV, the mean ε₂, smoothed by 0.1 eV, has a peak of 36 at 2.4 eV.", "Light of 589 nm lies above the direct gap, so the index there is the real part of a complex one, which we haven't tested and which can change fast with the wavelength. The mean index doesn't rise from 656 nm to 486, where it is 5.57 and 4.09, so it has no Abbe number.", "Sunlight (AM1.5G) offers 69.0 mA/cm² above the band gap of 0.27 eV, of which a film 500 nm thick on a mirror, with no reflection at its front, absorbs 67.2. With only the radiative loss of a perfect absorber with that gap, a film's efficiency would be 3.8%.", "Without the coupling, by the same functional and shift, absorption would reach 1 per μm at 1.26 eV, which is 0.30 eV above its band gap of 0.96 eV; the spread between polarisations would be 0.16 eV; at 589 nm the absorption would be 26 per μm and the index 6.05; a film's efficiency would be 24.6%."]}, "run_times": {"this_property": ["r²SCAN single point, 2 runs (4 atoms): 4 s (108 k-points) and 6 s (392 k-points) on 4 vCPUs (Intel Xeon).", "r²SCAN single point with band energies, 2 runs (4 atoms, 196 k-points): 5 s (bands at 98 k-points) and 10 s (bands at 8 k-points) on 4 vCPUs (Intel Xeon).", "HSE06 single point with band energies (4 atoms, 108 k-points, bands at 1 k-point): 9 s on 16 vCPUs (AMD EPYC).", "r²SCAN+SOC single point with band energies (4 atoms, 108 k-points, with a search for the band edges over many further k-points): 17 s on 4 vCPUs (Intel Xeon Platinum 8259CL).", "r²SCAN+SOC ground state and band symmetries (4 atoms, 6×6×6 k-mesh): 25 s on 16 vCPUs (Intel Xeon).", "r²SCAN+SOC single point with independent-particle optics (4 atoms, 256 k-points, 16,384-point k-mesh for the optics, 94 bands): 6.0 min on 16 vCPUs (Intel Xeon).", "r²SCAN single point with independent-particle optics (4 atoms, 256 k-points, 16,384-point k-mesh for the optics, 47 bands): 47 s on 16 vCPUs (Intel Xeon).", "r²SCAN single point with independent-particle optics (4 atoms, 256 k-points, 47 bands, k·p interpolation between the k-points): 22 s on 4 vCPUs (Intel Xeon).", "Together these used 2.0 vCPU-hours."]}}